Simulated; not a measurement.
{"formula": "HgAl2Se4", "space_group": "I-4", "property": "point defect", "of": {"defect": "interstitial Se"}, "method": {"name": "HSE06 supercell at one k-point, with the atoms held where r²SCAN left them after a search in PBEsol, and corrected for its size", "program": "VASP 6.6.1, with our DFT code for the band gap and the permittivities, and pydefect 0.10.1 for the correction"}, "notes": ["Charges from +4 to −2 were calculated, in a supercell of 56 atoms whose images lie 11.6 Å apart. There, at one mean-value k-point, away from Γ, VASP relaxed 23 defect structures with PBEsol, and then, with r²SCAN, the best at each charge that the defect held. A relaxation stops, often at its first step in the second functional, once it is predicted to gain under 4 meV more in the first or 8 meV in the second, and that gain is counted. One that runs out of steps may have up to 50 meV left. The size correction (after Kumagai and Oba) uses a static permittivity of 10.0 to 11.5 by axis.", "Each charge's spin was chosen at a k-point that splits degenerate levels, and in PBEsol unless another came close there, so a higher one may be the true one. Only its likeliest places were calculated, so a lower one may have been missed. Only the nearest neighbours are listed, so longer bonds may be left out.", "The remaining notes are on the crystal's structure and ground state.", "The gap in r²SCAN is typically 20 to 30% too narrow, by our tests.", "With spin–orbit coupling a gap in r²SCAN is usually too narrow, so it needn't be nearer the real one than the gap without."], "caution": "Some of these results are doubtful; see the notes after them.", "values": {"host_band_gap_eV": 2.41, "stable_charges": [2, 1, 0], "transition_levels": [{"charges": "+2/+1", "above_valence_band_eV": 1.08, "below_conduction_band_eV": 1.33}, {"charges": "+1/0", "above_valence_band_eV": 1.11, "below_conduction_band_eV": 1.3}]}, "structure": {"cell": {"a": 5.811, "c": 10.819}, "sites": [["Hg", "2a", 0, 0, 0], ["Al", "2b", 0, 0, 0.5], ["Al", "2c", 0, 0.5, 0.25], ["Se", "8g", 0.2279, 0.2307, 0.6377]], "relaxed_in": "r²SCAN", "starting_structure": "a measured one from the Crystallography Open Database"}, "ground_state": {"method": "r²SCAN", "program": "our DFT code", "energy_above_hull_meV_per_atom": 0, "magnetic_order": "none"}, "notes_on_the_results": {"notes": ["VASP then ran HSE06 on eight of the defect's structures and on the perfect cell, with the atoms held. Those are the states that were stable in r²SCAN or might become so, and the hybrid hasn't tested any other charge. The valence-band top is the perfect cell's highest level, moved by r²SCAN's step from its k-point to the true top, and the gap of 2.4 eV is HSE06's by our DFT code. These values leave out spin–orbit coupling, which narrows the ground state's gap by 0.12 eV.", "As the Fermi level rises through the gap, the defect's charge goes from +2 to +1, then 0. (+2/+1) lies 1.08 eV above the valence-band top and 1.33 eV below the conduction-band bottom. (+1/0) lies 1.11 eV above the valence-band top and 1.30 eV below the conduction-band bottom. No negative state was found to be stable in the gap (though the crossing (0/−2) lies only 0.21 eV inside the conduction band).", "Counting from the valence-band top, the study from r²SCAN's energies, in the same gap, has (+2/+1) at 1.03 eV; (+1/0) at 1.13 eV.", "At a charge of 0, it has 2 Al at 2.31 to 2.63 Å and 1 Se at 2.41 Å, and one Se atom has moved 0.9 Å away from it. At a charge of +1, with one unpaired electron and 59% of the atoms' spin on one Se, it has 2 Se at 2.41 to 2.75 Å and 1 Al at 2.66 Å, and one Se atom has moved 0.9 Å away from it. At a charge of +2, it has 3 Se at 2.47 to 2.65 Å.", "The charge +1 is stable by only 0.02 eV, which is within this method's error, so it may not be stable at all. HSE06 often makes so wide a gap too narrow, by a few tenths of an eV or, in the widest, by over 2 eV, so levels may lie further from one edge or both than is given, and one just inside the true gap may be missed.", "The remaining notes are on the crystal's structure and ground state.", "Learned potentials relaxed some other structures of this formula and put them higher, and DFT didn't calculate them, so one may still be lower."], "on_the_method": {"known_error": "This sort of defect wasn't checked systematically, but donors' levels deeper than 0.1 eV were 0.3 eV from measured ones on average, and anion vacancies' 0.5 eV."}}, "run_times": {"this_property": ["Our DFT code, r²SCAN single point (7 atoms, 4×4×4 k-mesh): 8 s on 4 vCPUs (Intel Xeon).", "Our DFT code, HSE06 single point with band energies (7 atoms, 4×4×4 k-mesh, bands at 1 k-point): 36 s on 16 vCPUs (Intel Xeon).", "Our DFT code, r²SCAN single point with band energies (7 atoms, 5×5×5 k-mesh, bands at 4 k-points): 9 s on 4 vCPUs (Intel Xeon).", "Our DFT code, r²SCAN DFPT Γ-point phonons, permittivity and Born charges with their ground state (7 atoms, 75 k-points, 7×7×7 k-mesh for the density and further k-points of its own for the field's response): 49 s on 16 vCPUs (AMD EPYC).", "pydefect, finite-size charge corrections, 40 runs: 2 to 5 s each on 4 vCPUs, summing to 94 s.", "Its runs, timed or not, include those on the perfect crystal, and the semilocal search for the defect's structures."]}}